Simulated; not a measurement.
{"formula": "C8H10F2N6O3", "space_group": "P-1", "property": "refractive index and optical absorption", "method": {"name": "r²SCAN+rVV10 by independent particles, moved to HSE06's gap, without excitons, local fields, phonons or spin–orbit coupling", "program": "dft", "known_error": "In our tests on three crystals of molecules or rare-gas atoms the refractive index was 6 to 9% too high, partly because their relaxed cells are denser than the measured ones."}, "notes": ["Local fields, which are strong in a molecule or a molecular ion, would lower the index most along its bonds, and can halve the birefringence, though they hardly changed a carbonate's.", "The onsets rest on HSE06's gap, which is too narrow in such crystals, and leave out excitons, which lower a real edge and so take back much of that error, or reverse it. In our two tests, that gap lay 0.3 and 0.4 eV above the measured edge of absorption.", "Coordinates of k are in the reciprocal axes of the conventional cell.", "The remaining notes are on the crystal's structure and ground state.", "In a crystal of molecules, the gap in r²SCAN+rVV10 was typically 35 to 45% narrower than by G₀W₀ in our tests."], "structure": {"cell": {"a": 5.351, "b": 8.352, "c": 11.707, "alpha": 86.88, "beta": 83.55, "gamma": 76.83}, "sites": [["C", "2i", 0.0866, 0.4298, 0.2158], ["C", "2i", 0.1225, 0.058, 0.8756], ["C", "2i", 0.1262, 0.8385, 0.1329], ["C", "2i", 0.1414, 0.004, 0.2946], ["C", "2i", 0.1637, 0.4767, 0.803], ["C", "2i", 0.1705, 0.3301, 0.6387], ["C", "2i", 0.2021, 0.462, 0.3058], ["C", "2i", 0.2174, 0.932, 0.8027], ["H", "2i", 0.1562, 0.6114, 0.4477], ["H", "2i", 0.1971, 0.5941, 0.9483], ["H", "2i", 0.205, 0.1129, 0.438], ["H", "2i", 0.2243, 0.7548, 0.6107], ["H", "2i", 0.3952, 0.4006, 0.3242], ["H", "2i", 0.4058, 0.853, 0.8121], ["H", "2i", 0.4227, 0.7995, 0.237], ["H", "2i", 0.4482, 0.7141, 0.5106], ["H", "2i", 0.4465, 0.9444, 0.3915], ["H", "2i", 0.4512, 0.4267, 0.9065], ["O", "2i", 0.2326, 0.7211, 0.0711], ["O", "2i", 0.2813, 0.222, 0.5673], ["O", "2i", 0.3087, 0.6708, 0.5531], ["N", "2i", 0.0715, 0.5808, 0.3785], ["N", "2i", 0.089, 0.8992, 0.7168], ["N", "2i", 0.2476, 0.8788, 0.222], ["N", "2i", 0.2808, 0.0284, 0.3771], ["N", "2i", 0.28, 0.5045, 0.8916], ["N", "2i", 0.2836, 0.3577, 0.7303], ["F", "2i", 0.2079, 0.317, 0.1386], ["F", "2i", 0.2608, 0.091, 0.9566]], "relaxed_in": "r²SCAN+rVV10", "starting_structure": "a measured one from the Crystallography Open Database"}, "values": {"refractive_index_at_long_wavelengths": 1.76, "electronic_permittivity": 3.11, "refractive_index_at_589_nm": 1.81, "refractive_index_at_589_nm_by_polarisation": {"at 44° from b": 1.47, "at 35° from a": 1.86, "at 33° from c": 2.06}, "birefringence_at_long_wavelengths": 0.523, "birefringence_at_589_nm": 0.593, "abbe_number": 20, "onset_of_direct_absorption_at_1_per_μm_eV": 4.1, "onset_above_band_gap_eV": 0.14, "onset_of_direct_absorption_at_10_per_μm_eV": 4.23, "direct_absorption_at_589_nm_per_μm": 0, "efficiency_of_an_ideal_solar_cell_0.5_μm_thick_by_direct_absorption_percent": 0.0}, "ground_state": {"method": "r²SCAN+rVV10", "program": "dft", "energy_above_hull_meV_per_atom": 174, "magnetic_order": "none"}, "notes_on_the_results": {"notes": ["Every transition is moved up by 0.86 eV, which makes the least direct gap 4.05 eV, as in HSE06. The band gap in HSE06 is 3.96 eV, and without phonons nothing is absorbed between the two.", "The transition across r²SCAN+rVV10's least direct gap, at the zone-boundary point k = (0.5, 0, 0.5), is forbidden or nearly so: its Kane energy 2|p|²/m is under 0.01 eV. The first transition at that point whose mean Kane energy is 1 eV or more lies 0.38 eV higher.", "Some polarisation reaches 1 per μm at 4.07 eV, and at 4.23 eV all of them do, a spread of 0.15 eV. The first polarisation lies at 32° from c and the last at 21° from a, 83° apart.", "Up to 11 eV, the mean ε₂, smoothed by 0.1 eV, has 5 peaks, of which the lowest in energy and the most prominent are 3.5 at 4.7 eV, 3.6 at 5.8 eV, 2.3 at 6.9 eV and 1.4 at 9.0 eV.", "The remaining notes are on the crystal's structure and ground state.", "Its volume ends 6% smaller than in the measured structure from which it began. The calculation leaves out thermal and zero-point expansion."]}, "run_times": {"this_property": ["HSE06 single point with band energies (58 atoms, 16 k-points, bands at 4 k-points): 25 s on 32 vCPUs (Intel Xeon).", "r²SCAN+rVV10 single point with independent-particle optics (58 atoms, 40 k-points, 20-point k-mesh for the optics, 234 bands, k·p interpolation between the k-points): 36 s on 16 vCPUs (AMD EPYC).", "r²SCAN+rVV10 single point with independent-particle optics (58 atoms, 40 k-points, 1 k-point for the optics, 79 empty bands): 33 s on 16 vCPUs (Intel Xeon).", "Together these used 32 vCPU-minutes."]}}